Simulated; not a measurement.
{"material": "amorphous ZrO₂ on 4H-SiC", "family": "amorphous insulators on GaN and silicon carbide", "design": {"channel": "4H-SiC", "host": "Zr", "guest": null, "share": 0.1, "nitrogen": 0}, "what": "one cell of amorphous ZrO₂", "formula": "Zr33O66", "method": "Quenched from the melt with the learned potential PET-MAD, which also gave the vibrations, and relaxed with its cell in r²SCAN (our DFT code). The gap with vibrations is from one snapshot, so its difference from the gap at rest is noisy. A gap is at Γ. It passes over one filled level for every 20 anions, and up to as many empty ones that are spread over fewer than ten atoms. The optical permittivity is from r²SCAN in VASP.", "check_against_measurements": {"summary": "Barriers for holes were compared with 18 photoemission values from three groups, mostly of simple oxides on GaN. A change of insulator within one group's values was 0.63 eV off, against 1.03 eV for predicting no change, but among the metal oxides alone it was hardly better than predicting no change. Barriers for electrons failed the same check (1.6 eV off, no better than no change), and oxynitrides, the interface's own dipole and the other properties are unchecked.", "properties": {"barrier for holes": {"bar": "missed, with an error in a change of 0.63 eV, where 0.5 was allowed and predicting no change gives 1.03", "least_change_taken_as_resolved": "0.65 eV"}}, "failed": {"barrier for electrons": "an error in a change of 1.63 eV, against a bar of 0.50 and 1.60 for predicting no change"}}, "known_limit": "Against 12 measured cases on GaN and SiC, ten of this method's conduction edges were within about 0.8 eV, as often high as low. MgO's was about 3 eV too low, and that of an oxide of Al and Ti 1.5 eV too high. So a change in the barrier for electrons between insulators was no better than predicting none.", "caveats": ["By our own rule, a cell is partly crystallised if its cations' strongest Bragg peak is over half a perfect crystal's. Glassy ones have 0.15 to 0.4 of it, and some lie between.", "The hybrid's gaps of these glasses can miss those of real films by about 2 eV either way. Silica's is 9.9 eV against a measured 8.9 (Afanas'ev and Stesmans, 2000), and MgO's barriers on GaN are 2.3 eV for holes and 0.1 for electrons, against a measured 1.2 and 2.8 (Supardan and colleagues, 2019)."], "quench_ps": 13.8, "partly_crystallised": false, "density_g_cm3": 5.275, "optical_permittivity_zz": 4.58, "gap_ev": {"r2scan": 4.331, "hse06": 5.408, "dielectric_dependent_pbe0": 5.873, "dielectric_dependent_pbe0_with_vibrations": 5.334}, "cations": {"Zr": {"anions_around": 6.273, "median_bond_angstrom": 2.116}}, "largest_force_left_ev_angstrom": 0.023, "structure_from_learned_potential": {"lattice_angstrom": [[10.856, 0.0, 0.0], [0.0, 10.856, 0.0], [0.0, 0.0, 10.856]], "sites_fractional": [["O", 0.0241, 0.8805, 0.0634], ["Zr", 0.9562, 0.4049, 0.3503], ["Zr", 0.2472, 0.2317, 0.3688], ["Zr", 0.7319, 0.6422, 0.247], ["O", 0.5553, 0.9938, 0.4678], ["O", 0.2653, 0.3609, 0.2173], ["O", 0.6099, 0.7351, 0.849], ["Zr", 0.9343, 0.8197, 0.4238], ["Zr", 0.5848, 0.5539, 0.9344], ["Zr", 0.4171, 0.0298, 0.6074], ["O", 0.8679, 0.7022, 0.7632], ["O", 0.4103, 0.8443, 0.3043], ["Zr", 0.1575, 0.8473, 0.6591], ["Zr", 0.4534, 0.2188, 0.9418], ["O", 0.557, 0.3683, 0.9799], ["O", 0.4357, 0.5508, 0.8161], ["O", 0.226, 0.7754, 0.0511], ["O", 0.529, 0.7486, 0.5935], ["Zr", 0.679, 0.1469, 0.4401], ["O", 0.2182, 0.0112, 0.1406], ["Zr", 0.0384, 0.0282, 0.2052], ["Zr", 0.154, 0.3666, 0.0661], ["O", 0.552, 0.9372, 0.0996], ["O", 0.8282, 0.1892, 0.8288], ["O", 0.3072, 0.8841, 0.5379], ["O", 0.3732, 0.0365, 0.9724], ["O", 0.0418, 0.4986, 0.7173], ["O", 0.909, 0.7005, 0.274], ["O", 0.524, 0.4714, 0.5895], ["Zr", 0.6205, 0.3063, 0.1813], ["O", 0.3619, 0.8274, 0.8742], ["O", 0.728, 0.6021, 0.6115], ["Zr", 0.2033, 0.938, 0.956], ["O", 0.777, 0.3688, 0.6033], ["O", 0.3293, 0.6137, 0.4635], ["O", 0.6834, 0.8227, 0.2742], ["O", 0.4758, 0.1956, 0.1284], ["Zr", 0.9243, 0.196, 0.9805], ["O", 0.0597, 0.21, 0.6531], ["O", 0.597, 0.0989, 0.9022], ["O", 0.7984, 0.0867, 0.5719], ["O", 0.0189, 0.9391, 0.5586], ["Zr", 0.4183, 0.3201, 0.6014], ["O", 0.547, 0.9568, 0.7242], ["O", 0.7921, 0.3169, 0.0872], ["O", 0.1005, 0.1103, 0.3741], ["Zr", 0.9765, 0.1238, 0.5188], ["O", 0.222, 0.6303, 0.2582], ["O", 0.9467, 0.5241, 0.4929], ["Zr", 0.4017, 0.0208, 0.1771], ["O", 0.6003, 0.6262, 0.3814], ["O", 0.1822, 0.5472, 0.0192], ["Zr", 0.7048, 0.0928, 0.7419], ["O", 0.7613, 0.8592, 0.0164], ["O", 0.082, 0.8501, 0.8295], ["O", 0.5677, 0.1799, 0.605], ["O", 0.669, 0.1213, 0.2516], ["O", 0.1014, 0.7233, 0.5103], ["O", 0.7646, 0.8193, 0.5047], ["Zr", 0.5631, 0.8131, 0.4179], ["O", 0.7119, 0.5762, 0.0803], ["O", 0.6175, 0.3099, 0.3875], ["O", 0.879, 0.0645, 0.0992], ["O", 0.4531, 0.6298, 0.0398], ["O", 0.1259, 0.3829, 0.4323], ["Zr", 0.5296, 0.9052, 0.9123], ["Zr", 0.6807, 0.4678, 0.4848], ["Zr", 0.9055, 0.8178, 0.9091], ["Zr", 0.7341, 0.9635, 0.1644], ["O", 0.3714, 0.1077, 0.3308], ["Zr", 0.31, 0.6498, 0.9306], ["O", 0.0048, 0.4775, 0.1769], ["O", 0.2638, 0.2863, 0.9371], ["Zr", 0.8721, 0.4812, 0.023], ["O", 0.2988, 0.1752, 0.5508], ["Zr", 0.1933, 0.1855, 0.7744], ["O", 0.0882, 0.1032, 0.9078], ["Zr", 0.4085, 0.6147, 0.6407], ["O", 0.2407, 0.6769, 0.7057], ["O", 0.2468, 0.0074, 0.7368], ["Zr", 0.0793, 0.6954, 0.1405], ["O", 0.9999, 0.3655, 0.9454], ["O", 0.7676, 0.4887, 0.8653], ["O", 0.0597, 0.2159, 0.1429], ["O", 0.7784, 0.473, 0.3142], ["O", 0.2833, 0.4355, 0.6468], ["O", 0.7889, 0.9278, 0.7794], ["Zr", 0.2512, 0.7758, 0.3786], ["O", 0.5202, 0.4559, 0.2167], ["O", 0.8887, 0.9694, 0.3208], ["O", 0.9483, 0.6565, 0.005], ["Zr", 0.8596, 0.5045, 0.7023], ["Zr", 0.13, 0.5297, 0.5673], ["Zr", 0.3654, 0.498, 0.2968], ["O", 0.1009, 0.8456, 0.2944], ["O", 0.3777, 0.3632, 0.4216], ["O", 0.3915, 0.2029, 0.758], ["O", 0.8795, 0.2398, 0.3982], ["Zr", 0.7092, 0.7763, 0.686]]}, "structure_after_r2scan": {"lattice_angstrom": [[10.596, -0.067, -0.186], [-0.067, 10.82, 0.019], [-0.186, 0.019, 11.169]], "sites_fractional": [["O", 0.0232, 0.8823, 0.0634], ["Zr", 0.9493, 0.3903, 0.33], ["Zr", 0.2516, 0.2357, 0.3555], ["Zr", 0.6857, 0.6192, 0.2422], ["O", 0.536, 0.9913, 0.4779], ["O", 0.28, 0.3717, 0.2147], ["O", 0.6247, 0.7282, 0.8317], ["Zr", 0.9217, 0.8004, 0.4153], ["Zr", 0.5927, 0.5553, 0.9217], ["Zr", 0.4081, 0.0263, 0.6229], ["O", 0.8773, 0.7117, 0.7607], ["O", 0.3981, 0.8525, 0.3167], ["Zr", 0.1447, 0.8445, 0.6636], ["Zr", 0.4592, 0.2237, 0.9315], ["O", 0.5605, 0.374, 0.9228], ["O", 0.4306, 0.5582, 0.8134], ["O", 0.2334, 0.7782, 0.0494], ["O", 0.5295, 0.7399, 0.5872], ["Zr", 0.6665, 0.1303, 0.4522], ["O", 0.2182, 0.002, 0.154], ["Zr", 0.0393, 0.0239, 0.2117], ["Zr", 0.1688, 0.3753, 0.0651], ["O", 0.5483, 0.9435, 0.0933], ["O", 0.8225, 0.1948, 0.8483], ["O", 0.2936, 0.8834, 0.5463], ["O", 0.3472, 0.0685, 0.9838], ["O", 0.0506, 0.5014, 0.7028], ["O", 0.8663, 0.6807, 0.2891], ["O", 0.5353, 0.468, 0.5957], ["Zr", 0.6371, 0.3009, 0.2136], ["O", 0.3747, 0.8477, 0.8885], ["O", 0.7475, 0.6098, 0.5996], ["Zr", 0.2009, 0.9441, 0.9657], ["O", 0.7845, 0.3707, 0.6272], ["O", 0.305, 0.6126, 0.4738], ["O", 0.6584, 0.8075, 0.2666], ["O", 0.5048, 0.2094, 0.1101], ["Zr", 0.9246, 0.1983, 0.9957], ["O", 0.066, 0.2093, 0.6501], ["O", 0.5894, 0.0886, 0.8919], ["O", 0.8009, 0.0888, 0.5784], ["O", 0.0105, 0.9352, 0.5535], ["Zr", 0.4206, 0.3161, 0.5969], ["O", 0.5613, 0.9438, 0.7188], ["O", 0.801, 0.3205, 0.1118], ["O", 0.1055, 0.1019, 0.3749], ["Zr", 0.982, 0.1192, 0.5163], ["O", 0.2404, 0.6353, 0.2575], ["O", 0.9363, 0.5001, 0.4745], ["Zr", 0.4081, 0.039, 0.1659], ["O", 0.5528, 0.6158, 0.3753], ["O", 0.1955, 0.5536, 0.0175], ["Zr", 0.7088, 0.0971, 0.7444], ["O", 0.7483, 0.8618, 0.0115], ["O", 0.082, 0.8534, 0.8357], ["O", 0.5702, 0.1761, 0.6186], ["O", 0.6617, 0.1031, 0.2673], ["O", 0.0841, 0.7145, 0.5124], ["O", 0.7509, 0.8317, 0.4979], ["Zr", 0.5581, 0.8137, 0.4196], ["O", 0.7137, 0.5751, 0.0749], ["O", 0.6141, 0.2996, 0.4057], ["O", 0.874, 0.065, 0.109], ["O", 0.4725, 0.6497, 0.0236], ["O", 0.1207, 0.3721, 0.4178], ["Zr", 0.5596, 0.8932, 0.912], ["Zr", 0.7004, 0.4588, 0.4993], ["Zr", 0.9053, 0.8214, 0.9119], ["Zr", 0.7307, 0.9533, 0.1708], ["O", 0.3938, 0.1408, 0.3054], ["Zr", 0.3166, 0.6646, 0.9207], ["O", 0.0162, 0.4884, 0.1762], ["O", 0.2655, 0.2998, 0.9314], ["Zr", 0.877, 0.4878, 0.034], ["O", 0.3185, 0.1659, 0.5259], ["Zr", 0.1852, 0.1853, 0.7873], ["O", 0.08, 0.1047, 0.9179], ["Zr", 0.4052, 0.6076, 0.641], ["O", 0.2512, 0.693, 0.7186], ["O", 0.2363, 0.0091, 0.7353], ["Zr", 0.0958, 0.695, 0.1356], ["O", 0.0004, 0.3684, 0.9566], ["O", 0.7811, 0.4983, 0.871], ["O", 0.0694, 0.2204, 0.155], ["O", 0.7604, 0.4561, 0.3128], ["O", 0.2852, 0.4357, 0.6369], ["O", 0.7953, 0.9314, 0.7851], ["Zr", 0.2449, 0.7773, 0.3882], ["O", 0.5339, 0.4573, 0.2063], ["O", 0.884, 0.9529, 0.312], ["O", 0.9541, 0.6596, 0.0047], ["Zr", 0.8685, 0.5168, 0.7167], ["Zr", 0.1238, 0.5175, 0.5465], ["Zr", 0.383, 0.5103, 0.306], ["O", 0.0882, 0.8264, 0.2916], ["O", 0.3759, 0.3735, 0.4235], ["O", 0.3796, 0.2006, 0.7501], ["O", 0.8745, 0.2296, 0.3955], ["Zr", 0.7115, 0.7853, 0.6775]]}, "run_times": ["r²SCAN and HSE06 on the channel's crystal in our DFT code (8 atoms): 8 s on 16 vCPUs (Intel Xeon).", "melt, quench and vibrations of the glass with PET-MAD, 6 runs (99 atoms): 888 to 1,535 s each on 4 vCPUs (AMD EPYC, Intel Xeon).", "r²SCAN relaxation of the glass in our DFT code, 6 runs (99 atoms): 70 to 394 s each on 16 vCPUs (AMD EPYC, Intel Xeon).", "levels of the glass in our DFT code, once with HSE06 and twice with dielectric-dependent PBE0, 6 runs (99 atoms): 195 to 486 s each on 16 vCPUs (AMD EPYC, Intel Xeon).", "melt and quench of the insulator on the channel with PET-MAD, 10 runs (273 atoms): 609 to 1,631 s each on 16 vCPUs (AMD EPYC, Intel Xeon).", "r²SCAN relaxation of the stack in our DFT code, 10 runs (369 atoms): 152 to 483 s each on 16 vCPUs (AMD EPYC, Intel Xeon)."]}